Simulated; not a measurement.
{"formula": "SiP2O7", "space_group": "P6_3/m", "property": "electric field gradients and quadrupole couplings", "method": {"name": "r²SCAN", "program": "dft", "known_error": "In our tests on 74 crystals, 83 quadrupole couplings of various elements lay typically 10% from the measured ones, and within 25% four times in five, though small ones can be far off."}, "notes": ["The gradients are for atoms at rest. Vzz is the tensor's principal value of largest size. A coupling is the size of eQVzz/h, for the isotope's tabulated quadrupole moment Q (Stone, IAEA, INDC(NDS)-0833, 2021). A site's number counts its element's sites in the structure's order.", "The remaining notes are on the crystal's structure and ground state.", "A real form can lie above another if it is made at high pressure or temperature. DFT can also misrank two forms, as r²SCAN puts rutile above anatase, and hcp Co above bcc.", "The gap in r²SCAN is typically 20 to 30% too narrow, by our tests."], "values": {"sites": {"Si": {"Vzz_1e21_V_per_m2": 0.173, "asymmetry": 0.0}, "P": {"Vzz_1e21_V_per_m2": 4.39, "asymmetry": 0.0}, "O1": {"Vzz_1e21_V_per_m2": 16.3, "asymmetry": 0.0, "Vzz_axis": "along c (towards a neighbouring P)", "isotope": "17O", "quadrupole_coupling_size_MHz": 10.1, "highest_NQR_line_MHz": 3.02}, "O2": {"Vzz_1e21_V_per_m2": 12.3, "asymmetry": 0.26, "Vzz_axis": "at 14° to its shortest bond (to P)", "isotope": "17O", "quadrupole_coupling_size_MHz": 7.59, "highest_NQR_line_MHz": 2.25}}}, "structure": {"cell": {"a": 4.718, "c": 12.032}, "sites": [["Si", "2b", 0, 0, 0], ["P", "4f", "1/3", "2/3", 0.12], ["O", "2c", "1/3", "2/3", 0.25], ["O", "12i", 0.0637, 0.3298, 0.086]], "relaxed_in": "r²SCAN", "starting_structure": "a measured one from the Crystallography Open Database"}, "ground_state": {"method": "r²SCAN", "program": "dft", "energy_above_hull_meV_per_atom": 6, "magnetic_order": "none"}, "notes_on_the_results": {"notes": ["By Löwdin's projections, O1's p orbital along the axis of Vzz holds 1.48 electrons, and the two across it 1.84 each on average; O2's p orbital along the axis of Vzz holds 1.51 electrons, and the two across it 1.81 each on average. These counts move charge from anions to cations, so they compare only between sites with like neighbours, and to about 0.03 electron. They can explain a change of tens of percent in a gradient, but no smaller one.", "The remaining notes are on the crystal's structure and ground state.", "The crystal's relaxation began in space group P6_3 with 20 atoms in the primitive cell, and ended within 0.03 Å of the higher symmetry of space group P6_3/m.", "The crystal lies 6 meV per atom above another structure of this formula, a measured one (COD 8103663) in space group P2_1/c."]}, "run_times": {"this_property": ["r²SCAN single point with electric field gradients (20 atoms, 192 k-points): 12 s on 4 vCPUs (Intel Xeon).", "r²SCAN single point (20 atoms, 192 k-points): 17 s on 4 vCPUs (Intel Xeon).", "Together these used 1.9 vCPU-minutes."]}}